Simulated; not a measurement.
{"formula": "TlUO2(HSeO3)(SeO3)", "space_group": "P2_1/c", "property": "relaxed structure and formation energy", "method": {"name": "r²SCAN", "program": "dft", "known_error": "On compounds of Pa to Cm in our tests, with or without rVV10, it missed over 50 measured formation enthalpies by 0.07 to 0.08 eV per atom and 147 volumes by 2.2% on average. Its competing phases and elements may have used any of our builds. Put on one zero, their energies agreed within 0.13 meV per atom in nine of ten, but about one magnetic run in fifty ended in another state."}, "notes": ["The values with spin–orbit coupling rest on a further run, with no atom moved. All the others leave it out. With Pa to Cm we haven't tested the coupling's effect on the formation energy against measurement, and it can differ much between functionals and between programs.", "The hull is built from a list of measured and predicted phases of these elements, in the same method. Most of those were relaxed by a learned potential and then loosely by DFT, which in a few left the potential's cell as it was.", "In our tests the cohesive energies of Th to Cm missed by up to 1 eV per atom.", "Without spin–orbit coupling, which lowers free atoms of Tl, Pb, Bi and Po, the cohesive energy is too high.", "A label such as Se1 counts that element's sites, in the structure's order.", "Our list of phases has no other structure of this formula, so none was compared.", "Uranium has no stable isotope, so this crystal is radioactive.", "Where empty 5f levels set the gap, that in r²SCAN can be far narrower than a hybrid functional's, and we haven't tested it against measurement.", "With spin–orbit coupling a gap in r²SCAN is usually too narrow, so it needn't be nearer the real one than the gap without."], "caution": "Some of these results are doubtful; see the notes after them.", "values": {"formation_energy_eV_per_atom": -1.65, "energy_above_hull_meV_per_atom": 0, "cohesive_energy_eV_per_atom": 4.55, "band_gap_eV": 2.42, "gap_is_direct": true, "least_direct_gap_eV": 2.42, "density_g_per_cm3": 5.63, "volume_Å3_per_atom": 16.56, "magnetic_order": "none", "formation_energy_with_spin_orbit_eV_per_atom": -1.642, "band_gap_with_spin_orbit_eV": 2.17, "least_direct_gap_with_spin_orbit_eV": 2.17, "dimensions_of_bonding": 3, "is_polar": false, "nearest_neighbours_Å": {"H–O": 0.99, "Se–O": 1.68, "U–O": 1.79, "Tl–O": 2.79}, "neighbours": {"Tl": "8 O at 2.79 to 3.28 Å [1 more O at 3.74 Å]", "U": "7 O (2 at 1.79 to 1.80 and 5 at 2.33 to 2.43 Å, the nearest two 176° apart) [distorted UO₇ pentagonal bipyramid]", "H": "1 O at 0.99 Å, facing 1 O at 1.75 Å (O–H···O 172°)", "Se1 and Se2": "3 O at 1.68 to 1.78 Å [SeO₃ trigonal pyramid]", "O1, O3 and O7": "1 Se at 1.68 to 1.71 Å, 1 U at 2.41 to 2.43 Å and 1 Tl at 2.79 to 2.94 Å", "O2": "1 H at 0.99 Å, 1 Se at 1.78 Å and 1 Tl at 3.13 Å (Se–O–Tl 98°)", "O4": "1 Se at 1.71 Å and 1 U at 2.33 Å", "O5": "1 U at 1.80 Å and 2 Tl at 2.87 and 3.22 Å", "O6": "1 U at 1.79 Å and 1 Tl at 2.83 Å", "O8": "1 Se at 1.70 Å, 1 U at 2.35 Å and 1 Tl at 3.28 Å"}, "lowest_mixture_of_other_formulas": [{"formula": "UO2(SeO3)", "space_group": "P2_1/m", "share_of_atoms": 0.538, "formation_energy_eV_per_atom": -2.212, "structure_is_from": "the Materials Project"}, {"formula": "Tl(H2SeO3)(HSeO3)", "space_group": "P2_12_12_1", "share_of_atoms": 0.308, "formation_energy_eV_per_atom": -0.907, "structure_is_by_analogy": true}, {"formula": "Tl2SeO3", "space_group": "P2_1/c", "share_of_atoms": 0.154, "formation_energy_eV_per_atom": -0.916, "structure_is_from": "OQMD"}], "energy_above_that_mixture_meV_per_atom": -39}, "structure": {"cell": {"a": 8.458, "b": 10.281, "c": 12.395, "beta": 126.98}, "sites": [["Tl", "4e", 0.232, 0.0559, 0.453], ["U", "4e", 0.3098, 0.7106, 0.6849], ["H", "4e", 0.0866, 0.1502, 0.8278], ["Se", "4e", 0.2115, 0.1222, 0.0961], ["Se", "4e", 0.3069, 0.03, 0.8164], ["O", "4e", 0.0479, 0.1996, 0.9457], ["O", "4e", 0.1032, 0.1355, 0.756], ["O", "4e", 0.1763, 0.5974, 0.215], ["O", "4e", 0.2089, 0.5313, 0.5419], ["O", "4e", 0.3098, 0.6093, 0.8032], ["O", "4e", 0.3217, 0.6967, 0.0673], ["O", "4e", 0.3851, 0.1025, 0.7346], ["O", "4e", 0.4268, 0.1752, 0.1279]], "relaxed_in": "r²SCAN", "before_relaxation": {"source": "a measured one from the Crystallography Open Database", "space_group": "P2_1/c", "cell": {"a": 8.364, "b": 10.346, "c": 12.077, "beta": 126.12}, "sites": [["Tl", "4e", 0.2355, 0.0681, 0.4533], ["U", "4e", 0.3083, 0.7113, 0.6783], ["H", "4e", 0.0755, 0.14, 0.8217], ["Se", "4e", 0.2125, 0.1202, 0.1005], ["Se", "4e", 0.3039, 0.0258, 0.8154], ["O", "4e", 0.0493, 0.2035, 0.9531], ["O", "4e", 0.1027, 0.1317, 0.755], ["O", "4e", 0.1743, 0.5967, 0.2087], ["O", "4e", 0.2059, 0.5281, 0.537], ["O", "4e", 0.3042, 0.6164, 0.8003], ["O", "4e", 0.3236, 0.7013, 0.058], ["O", "4e", 0.3902, 0.1003, 0.7379], ["O", "4e", 0.4268, 0.1744, 0.1321]]}}, "measured": ["Measured at an unlisted temperature: a = 8.364 Å, b = 10.346 Å, c = 12.077 Å and β = 126.12° (Inorganic Chemistry, 2002; COD 4317666). The relaxed volume is 2.0% larger. In the measured cell, the relaxed fractional coordinates put every atom within 0.14 Å of its measured place."], "notes_on_the_results": {"notes": ["DFT reaches this structure both by itself and after a learned potential has taken the relaxation's first steps. No distortion of lower symmetry was looked for, except any that an order of spins or orbitals brings, so the crystal may be unstable against one.", "Through its 8 O, Tl shares a face with 1 U, edges with 1 Tl, 1 U and 2 Se, and corners with 2 U and 1 Se. Through its 7 O, U shares a face with 1 Tl, an edge with 1 Tl, and corners with 2 Tl and 5 Se. Through its 3 O, Se1 shares an edge with 1 Tl, and corners with 3 U. Through its 3 O, Se2 shares an edge with 1 Tl, and corners with 1 Tl and 2 U.", "The formation energy is relative to hcp Tl, α-U, H₂ molecules, trigonal Se and O₂ molecules.", "The relaxed crystal is itself among the listed phases, one from the Materials Project, and the Materials Project or the COD lists a sample in its space group.", "No moments survive from a start with parallel spins.", "The band gap is direct, at a point near k = (0.2, 0.17, −0.56). The conduction bands are as low at the zone-boundary point k = (0.5, 0, 0), to within 0.01 eV. Here k is in the reciprocal axes of the conventional cell.", "Its band edges weren't searched for again with spin–orbit coupling, so its gap with that may be too wide."]}, "run_times": {"relaxation_and_ground_state": ["The learned potential PET-OMat, first guess at the structure, which DFT may not use (52 atoms): 12 s on 4 vCPUs (Intel Xeon).", "r²SCAN single point, 2 runs (52 atoms, 12 k-points, spin-polarised): 21 to 23 s each on 16 vCPUs (AMD EPYC).", "r²SCAN single point (52 atoms, 8 k-points): 34 s on 4 vCPUs (AMD EPYC).", "r²SCAN relaxation, 3 runs (52 atoms): from 90 s (54 k-points, 2 steps) to 3.5 min (12 k-points, 14 steps) on 16 vCPUs (AMD EPYC), summing to 6.9 min.", "r²SCAN single point with band energies, 2 runs (52 atoms, 12 k-points): 27 s (bands at 32 k-points) and 40 s (bands at 56 k-points) on 16 vCPUs (AMD EPYC).", "r²SCAN+SOC single point with band energies (52 atoms, 8 k-points, bands at 13 k-points): 67 s on 16 vCPUs (AMD EPYC).", "Together these used 2.7 vCPU-hours."]}}